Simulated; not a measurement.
{"formula": "Ag2HgGeS4", "space_group": "I-42m", "property": "band gap", "method": {"name": "HSE06, without phonons or spin–orbit coupling, but for the values that name the coupling", "program": "dft", "known_error": "In our tests on 80 compounds of Cu or Ag, HSE06 missed the measured gap by 0.35 eV on average, and was usually too narrow."}, "notes": ["The change that spin–orbit coupling makes to the gap is from HSE06 made self-consistent with it."], "values": {"band_gap_eV": 1.23, "gap_type": "direct", "valence_top_at": "Γ", "conduction_bottom_at": "Γ", "least_direct_gap_eV": 1.23, "band_gap_with_spin_orbit_eV": 1.21, "least_direct_gap_with_spin_orbit_eV": 1.21}, "structure": {"cell": {"a": 5.627, "c": 11.701}, "sites": [["Ag", "4d", 0, 0.5, 0.25], ["Hg", "2a", 0, 0, 0], ["Ge", "2b", 0, 0, 0.5], ["S", "8i", 0.2232, 0.2232, 0.3837]], "relaxed_in": "r²SCAN", "starting_structure": "a calculated one from the Alexandria database"}, "ground_state": {"method": "r²SCAN", "program": "dft", "energy_above_hull_meV_per_atom": 11, "band_gap_eV": 0.55, "band_gap_with_spin_orbit_eV": 0.52, "magnetic_order": "none"}, "notes_on_the_results": {"notes": ["The remaining notes are on the crystal's structure and ground state.", "The crystal lies 11 meV per atom above another structure of this formula, one from the Materials Project in space group Pc."]}, "run_times": {"this_property": ["HSE06 single point with band energies (8 atoms, 75 k-points, bands at 3 k-points): 23 s on 16 vCPUs (AMD EPYC).", "HSE06 single point (8 atoms, 3×3×3 k-mesh): 8 s on 16 vCPUs (AMD EPYC).", "HSE06+SOC single point (8 atoms, 3×3×3 k-mesh): 52 s on 16 vCPUs (Intel Xeon).", "Together these used 22 vCPU-minutes."]}}